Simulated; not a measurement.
{"formula": "CrWF6", "space_group": "R-3", "property": "band gap", "method": {"name": "HSE06, without phonons or spin–orbit coupling", "program": "dft", "known_error": "In our tests on 44 magnetic insulators of 3d metals, HSE06 missed the measured gap, mostly an edge of absorption, by 0.7 eV on average, and was usually too wide."}, "notes": ["The least direct gap is taken within one spin.", "HSE06's band edges were sought on its k-mesh, at points where the ground state's bands lie at or near their edges, and where its own levels pointed to a narrower gap. So a place that symmetry doesn't fix is usually taken from those bands, and is only rough.", "Spin–orbit coupling, which is left out, may change this gap.", "An atomic sphere holds only a third to three quarters of a 4d or 5d ion's spin.", "Coordinates of k are in the reciprocal axes of the conventional cell.", "The remaining notes are on the crystal's structure and ground state.", "The gap in r²SCAN+U may be too narrow, but a U on Mo or W can also open a gap in a crystal that is really a metal.", "The magnetic orders were compared without spin–orbit coupling, which is strong on W, and can change which is lowest.", "r²SCAN+U can choose the wrong magnetic order, or give one to a crystal that really has none."], "caution": "The crystal's structure or ground state is in some doubt; see the notes after the results.", "values": {"band_gap_eV": 2.25, "gap_type": "between opposite spins", "valence_top_at": "zone-boundary point k = (0, 0, 1.5)", "conduction_bottom_at": "zone-boundary point k = (0, 0.5, 1)", "least_direct_gap_eV": 3.31, "least_direct_gap_at": "near k = (0, 0.25, 0.5)", "band_gap_with_spin_orbit_eV": null, "sizes_of_the_largest_moments_within_atomic_spheres_μB": {"Cr": 2.38, "W": 1.5}}, "structure": {"cell": {"a": 5.065, "c": 13.957}, "sites": [["Cr", "3a", 0, 0, 0], ["W", "3b", 0, 0, 0.5], ["F", "18f", 0.0159, 0.3715, 0.7463]], "relaxed_in": "r²SCAN+U (U = 1 eV on Cr and 3 eV on W)", "starting_structure": "a calculated one from the Alexandria database"}, "ground_state": {"method": "r²SCAN+U", "program": "dft", "energy_above_hull_meV_per_atom": 0, "band_gap_eV": 2.36, "band_gap_with_spin_orbit_eV": 2.22, "magnetic_order": "ferrimagnetic", "kind_of_order_is_decided_in_this_method": false}, "notes_on_the_results": {"notes": ["The valence top is in the spin of the negative moments, and the conduction bottom in the other.", "HSE06 with spin–orbit coupling isn't set up here for magnets. The change that the coupling makes in r²SCAN+U would leave a gap of 2.12 eV, but what it does to this partly filled shell there needn't hold in HSE06.", "The remaining notes are on the crystal's structure and ground state.", "The magnetic order is undecided, since the lowest states are too close to rank with confidence."]}, "run_times": {"this_property": ["HSE06 single point with band energies (8 atoms, 4×4×4 k-mesh, bands at 1 k-point, spin-polarised): 17 s on 16 vCPUs (AMD EPYC).", "PBEsol+U single point (8 atoms, 3×3×3 k-mesh, spin-polarised): 4 s on 4 vCPUs (AMD EPYC).", "HSE06 single point (8 atoms, 4×4×4 k-mesh, spin-polarised): 25 s on 16 vCPUs (AMD EPYC).", "Together these used 11 vCPU-minutes."]}}